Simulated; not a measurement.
{"formula": "YAl3O6", "space_group": "C2/c", "property": "infrared spectrum", "method": {"name": "r²SCAN, from the harmonic vibrations at Γ and the Born charges", "program": "dft", "known_error": "In our tests of r²SCAN on 200 measured infrared and Raman lines of 41 crystals, half of the frequencies were within 1.6% and nine in ten within 7%, soft ones worst, but no intensity was compared with a measurement."}, "notes": ["By symmetry, the optical modes are 14Ag + 16Bg, seen in Raman spectra alone; and 13Au + 14Bu, seen in infrared spectra alone.", "Only a few kinds of bond are examined in naming a mode's motion, so it may also stretch others.", "The lines are at their harmonic, transverse frequencies. Stability away from Γ wasn't calculated. Intensities are areas, averaged over directions and for a mole of the formula as it's written. A relative one has the largest as 100, and is null where symmetry forbids the line. Brackets give the direction of the field that is absorbed. Only the main shares of the kinetic energy are given.", "The remaining notes are on the crystal's structure and ground state.", "The gap in r²SCAN is typically 20 to 30% too narrow, by our tests."], "caution": "Some of these results are doubtful; see the notes after them.", "values": {"infrared_active_lines": 27, "strongest_line_cm-1": 738, "its_intensity_km_per_mol": 1169, "total_intensity_km_per_mol": 7517, "highest_polar_longitudinal_frequency_cm-1": 930, "lines": [{"frequency_cm-1": 127, "symmetry": "Bg", "relative_intensity": null, "raman_active": true, "kinetic_energy": "Y 76%"}, {"frequency_cm-1": 142, "symmetry": "Bu (⊥ b)", "relative_intensity": 10, "raman_active": false, "kinetic_energy": "O 44%, Y 37%, Al 19%"}, {"frequency_cm-1": 151, "symmetry": "Ag", "relative_intensity": null, "raman_active": true, "kinetic_energy": "O 45%, Y 31%, Al 24%"}, {"frequency_cm-1": 161, "symmetry": "Bg", "relative_intensity": null, "raman_active": true, "kinetic_energy": "Y 80%"}, {"frequency_cm-1": 195, "symmetry": "Ag", "relative_intensity": null, "raman_active": true, "kinetic_energy": "Y 53%, O 24%, Al 22%"}, {"frequency_cm-1": 206, "symmetry": "Bg", "relative_intensity": null, "raman_active": true, "kinetic_energy": "O 70%, Al 24%"}, {"frequency_cm-1": 207, "symmetry": "Bu (⊥ b)", "relative_intensity": 14, "raman_active": false, "kinetic_energy": "Y 41%, O 33%, Al 26%"}, {"frequency_cm-1": 214, "symmetry": "Au (∥ b)", "relative_intensity": 25, "raman_active": false, "kinetic_energy": "Y 62%, O 22%, Al 16%"}, {"frequency_cm-1": 248, "symmetry": "Bg", "relative_intensity": null, "raman_active": true, "kinetic_energy": "Al 50%, O 34%, Y 16%"}, {"frequency_cm-1": 249, "symmetry": "Bu (⊥ b)", "relative_intensity": 16, "raman_active": false, "kinetic_energy": "O 36%, Y 35%, Al 30%"}, {"frequency_cm-1": 250, "symmetry": "Ag", "relative_intensity": null, "raman_active": true, "kinetic_energy": "O 71%, Al 28%"}, {"frequency_cm-1": 273, "symmetry": "Au (∥ b)", "relative_intensity": 8, "raman_active": false, "kinetic_energy": "O 80%, Al 20%"}, {"frequency_cm-1": 273, "symmetry": "Bu (⊥ b)", "relative_intensity": 7, "raman_active": false, "kinetic_energy": "O 80%, Al 18%"}, {"frequency_cm-1": 287, "symmetry": "Bg", "relative_intensity": null, "raman_active": true, "kinetic_energy": "O 82%"}, {"frequency_cm-1": 292, "symmetry": "Ag", "relative_intensity": null, "raman_active": true, "kinetic_energy": "Al 60%, O 36%"}, {"frequency_cm-1": 313, "symmetry": "Au (∥ b)", "relative_intensity": 0, "raman_active": false, "kinetic_energy": "O 54%, Al 45%"}, {"frequency_cm-1": 317, "symmetry": "Bu (⊥ b)", "relative_intensity": 17, "raman_active": false, "kinetic_energy": "Al 51%, O 48%"}, {"frequency_cm-1": 334, "symmetry": "Bg", "relative_intensity": null, "raman_active": true, "kinetic_energy": "O 70%, Al 29%"}, {"frequency_cm-1": 340, "symmetry": "Ag", "relative_intensity": null, "raman_active": true, "kinetic_energy": "O 63%, Al 34%"}, {"frequency_cm-1": 341, "symmetry": "Ag", "relative_intensity": null, "raman_active": true, "kinetic_energy": "O 77%, Al 21%"}, {"frequency_cm-1": 351, "symmetry": "Bu (⊥ b)", "relative_intensity": 15, "raman_active": false, "kinetic_energy": "O 65%, Al 21%"}, {"frequency_cm-1": 355, "symmetry": "Au (∥ b)", "relative_intensity": 12, "raman_active": false, "kinetic_energy": "O 88%"}, {"frequency_cm-1": 356, "symmetry": "Bg", "relative_intensity": null, "raman_active": true, "kinetic_energy": "Al 57%, O 43%"}, {"frequency_cm-1": 384, "symmetry": "Bg", "relative_intensity": null, "raman_active": true, "kinetic_energy": "O 54%, Al 42%"}, {"frequency_cm-1": 386, "symmetry": "Bu (⊥ b)", "relative_intensity": 53, "raman_active": false, "kinetic_energy": "O 81%, Al 18%", "motion": "stretches Al–O"}, {"frequency_cm-1": 388, "symmetry": "Au (∥ b)", "relative_intensity": 0, "raman_active": false, "kinetic_energy": "O 76%, Al 24%"}, {"frequency_cm-1": 392, "symmetry": "Ag", "relative_intensity": null, "raman_active": true, "kinetic_energy": "O 79%, Al 17%"}, {"frequency_cm-1": 415, "symmetry": "Bu (⊥ b)", "relative_intensity": 61, "raman_active": false, "kinetic_energy": "O 54%, Al 44%", "motion": "stretches Al–O"}, {"frequency_cm-1": 425, "symmetry": "Au (∥ b)", "relative_intensity": 3, "raman_active": false, "kinetic_energy": "O 50%, Al 47%"}, {"frequency_cm-1": 432, "symmetry": "Ag", "relative_intensity": null, "raman_active": true, "kinetic_energy": "O 69%, Al 30%"}, {"frequency_cm-1": 435, "symmetry": "Bg", "relative_intensity": null, "raman_active": true, "kinetic_energy": "O 75%, Al 25%"}, {"frequency_cm-1": 454, "symmetry": "Bu (⊥ b)", "relative_intensity": 9, "raman_active": false, "kinetic_energy": "O 94%"}, {"frequency_cm-1": 458, "symmetry": "Au (∥ b)", "relative_intensity": 93, "raman_active": false, "kinetic_energy": "O 60%, Al 40%", "motion": "stretches Al–O"}, {"frequency_cm-1": 482, "symmetry": "Bg", "relative_intensity": null, "raman_active": true, "kinetic_energy": "Al 72%, O 27%", "motion": "stretches Al–O"}, {"frequency_cm-1": 504, "symmetry": "Ag", "relative_intensity": null, "raman_active": true, "kinetic_energy": "O 79%, Al 21%"}, {"frequency_cm-1": 517, "symmetry": "Au (∥ b)", "relative_intensity": 3, "raman_active": false, "kinetic_energy": "O 59%, Al 41%"}, {"frequency_cm-1": 525, "symmetry": "Bu (⊥ b)", "relative_intensity": 50, "raman_active": false, "kinetic_energy": "Al 67%, O 33%", "motion": "stretches Al–O"}, {"frequency_cm-1": 526, "symmetry": "Bg", "relative_intensity": null, "raman_active": true, "kinetic_energy": "O 93%"}, {"frequency_cm-1": 534, "symmetry": "Au (∥ b)", "relative_intensity": 1, "raman_active": false, "kinetic_energy": "O 96%"}, {"frequency_cm-1": 540, "symmetry": "Ag", "relative_intensity": null, "raman_active": true, "kinetic_energy": "O 67%, Al 33%"}, {"frequency_cm-1": 552, "symmetry": "Bg", "relative_intensity": null, "raman_active": true, "kinetic_energy": "O 56%, Al 41%"}, {"frequency_cm-1": 609, "symmetry": "Bu (⊥ b)", "relative_intensity": 6, "raman_active": false, "kinetic_energy": "O 54%, Al 45%", "motion": "stretches Al–O"}, {"frequency_cm-1": 611, "symmetry": "Au (∥ b)", "relative_intensity": 6, "raman_active": false, "kinetic_energy": "Al 58%, O 42%", "motion": "stretches Al–O"}, {"frequency_cm-1": 643, "symmetry": "Ag", "relative_intensity": null, "raman_active": true, "kinetic_energy": "O 71%, Al 28%"}, {"frequency_cm-1": 656, "symmetry": "Bg", "relative_intensity": null, "raman_active": true, "kinetic_energy": "Al 64%, O 36%", "motion": "stretches Al–O"}, {"frequency_cm-1": 716, "symmetry": "Au (∥ b)", "relative_intensity": 17, "raman_active": false, "kinetic_energy": "O 83%, Al 17%", "motion": "stretches Al–O"}, {"frequency_cm-1": 729, "symmetry": "Bg", "relative_intensity": null, "raman_active": true, "kinetic_energy": "O 88%", "motion": "stretches Al–O"}, {"frequency_cm-1": 738, "symmetry": "Bu (⊥ b)", "relative_intensity": 100, "raman_active": false, "kinetic_energy": "O 58%, Al 42%", "motion": "stretches Al–O"}, {"frequency_cm-1": 794, "symmetry": "Ag", "relative_intensity": null, "raman_active": true, "kinetic_energy": "O 69%, Al 31%", "motion": "stretches Al–O"}, {"frequency_cm-1": 810, "symmetry": "Bu (⊥ b)", "relative_intensity": 43, "raman_active": false, "kinetic_energy": "O 75%, Al 25%", "motion": "stretches Al–O"}, {"frequency_cm-1": 820, "symmetry": "Ag", "relative_intensity": null, "raman_active": true, "kinetic_energy": "O 73%, Al 27%", "motion": "stretches Al–O"}, {"frequency_cm-1": 836, "symmetry": "Bu (⊥ b)", "relative_intensity": 33, "raman_active": false, "kinetic_energy": "O 72%, Al 28%", "motion": "stretches Al–O"}, {"frequency_cm-1": 839, "symmetry": "Bg", "relative_intensity": null, "raman_active": true, "kinetic_energy": "O 67%, Al 32%", "motion": "stretches Al–O"}, {"frequency_cm-1": 845, "symmetry": "Au (∥ b)", "relative_intensity": 31, "raman_active": false, "kinetic_energy": "O 69%, Al 31%", "motion": "stretches Al–O"}, {"frequency_cm-1": 850, "symmetry": "Ag", "relative_intensity": null, "raman_active": true, "kinetic_energy": "O 77%, Al 23%", "motion": "stretches Al–O"}, {"frequency_cm-1": 884, "symmetry": "Au (∥ b)", "relative_intensity": 9, "raman_active": false, "kinetic_energy": "O 86%", "motion": "stretches Al–O"}, {"frequency_cm-1": 892, "symmetry": "Bg", "relative_intensity": null, "raman_active": true, "kinetic_energy": "O 83%, Al 17%", "motion": "stretches Al–O"}]}, "structure": {"cell": {"a": 9.83, "b": 8.524, "c": 5.253, "beta": 104.29}, "sites": [["Y", "4e", 0, 0.1819, 0.25], ["Al", "4e", 0, 0.5869, 0.25], ["Al", "8f", 0.2141, 0.1011, 0.7844], ["O", "8f", 0.1015, 0.4113, 0.1199], ["O", "8f", 0.1255, 0.2711, 0.6566], ["O", "8f", 0.1399, -0.0329, 0.5326]], "relaxed_in": "r²SCAN", "starting_structure": "a calculated one from the Alexandria database"}, "ground_state": {"method": "r²SCAN", "program": "dft", "energy_above_hull_meV_per_atom": 42, "magnetic_order": "none"}, "notes_on_the_results": {"notes": ["The second strongest line, at 458 cm⁻¹, is 93% as strong as the strongest, so a small error could make them change places.", "The Born charges, as means over directions and each element's atoms, are 3.70 for Y, 2.79 for Al and −2.01 for O. A line's dipole needn't follow from the mean Born charges, since their principal values run from −2.26 to −1.57 for O.", "The remaining notes are on the crystal's structure and ground state.", "The crystal's relaxation moved far from the starting structure."]}, "run_times": {"this_property": ["r²SCAN DFPT Γ-point phonons, permittivity and Born charges with their ground state (20 atoms, 48 k-points, further k-points of its own for the field's response): 58 s on 4 vCPUs (AMD EPYC 9R45)."]}}